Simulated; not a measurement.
{"material": "amorphous SiO₂/largely crystalline HfO₂ with an oxide layer of Hg, at 3.6×10¹⁴ cations/cm²", "family": "thinner and thicker dipole layers between amorphous silica and largely crystalline hafnia", "design": {"dopant": "Hg", "codopant": null, "share": 50, "cations": 4}, "added_cations_1e14_per_cm2": {"Hg": 3.63}, "method": "Learned potentials made this structure. NEP89 quenched the two films, and PET-MAD relaxed them, and then, with every mass set to 25 u, melted the middle of the stack at 5000 K, held it at 3200 K for 4.5 ps, cooled it to 1400 K in 9 ps and then to 100 K, and relaxed it. r²SCAN at 500 eV (PAW, Γ point, dipole correction) then relaxed it for up to 12 steps, towards 0.12 eV/Å. Atoms tagged 0 stayed where the potentials put them, and those tagged 2 moved as one body. The undoped stacks' and crystalline oxides' values were calculated beforehand in the DFT code, with the same PAW files. A threshold shift is the vacuum step of a blank, which is the same stack with a layer of HfO₂, less this stack's. The blank's layer has as many cations as this one. What HSE06 adds to the blank is taken from a blank with eight. No cell was tested for whether bonds still join the silica to the hafnia.", "check_against_measurements": "At this dose the method failed its check. With La, Al and Y, mean shifts from the blank were 0.165 V off, where predicting no shift gives 0.166, though the three came out in the measured order. From the stack with no layer, which wasn't the check's zero, they were 0.05 V off. The measured values were interpolated or scaled from other doses, and the other elements and quantities are unchecked at this one. No measured shift was compared for Hg.", "limits": "There is no silicon channel, gate metal or fixed charge, and the layer was put at the interface by hand. The potentials have no explicit long-range electrostatics. PET-MAD's energies favour large dipoles more than r²SCAN's do, so it probably exaggerates differences between layers. The slab's free faces can set its gap. The melt's height is fixed by an assumed volume for each oxide, which the added thickness mostly repeats.", "note": "This is one small glass. Its step scatters from glass to glass by 0.6 to 1.2 V, depending on the layer, so only the mean of many is a prediction. A state's shares are as the DFT code divides it among the atoms, and another division would give other shares.", "zero_of_the_shifts": "The blank only adds HfO₂ to HfO₂, which should shift nothing, yet its vacuum step lies 0.21 ± 0.05 V from that of the stack with no layer, for an unknown cause. So the zero of these shifts is unsure by about that much, and those from the blank were mostly more negative than the measured ones.", "threshold_shift_of_all_cells_V": {"mean": -0.625, "standard_error": 0.087, "cells": 96, "mean_from_the_stack_with_no_layer": -0.365}, "r2SCAN": {"vacuum_step_hafnia_less_silica_eV": -0.745, "slab_gap_eV": 2.057, "highest_filled_state_shares": {"O": 0.96, "Si": 0.0, "Hf": 0.04, "Hg": 0.0}, "lowest_empty_state_shares": {"O": 0.48, "Si": 0.03, "Hf": 0.04, "Hg": 0.46}, "threshold_shift_V": 0.086, "largest_force_left_eV_per_angstrom": 0.198, "dopants": {"Hg": {"effective_coordination_number": 2.91, "oxygen_bond_angstrom": 2.161, "share_of_its_oxygens_on_Si": 0.7, "share_of_its_oxygens_on_Hf": 0.8}}, "Si_O_Si_bridges": 38, "oxygens_on_one_Si": 20, "O_O_bonds": 0}, "structure_from_the_learned_potentials": {"cell_angstrom": [10.5, 10.5, 28.0], "elements": "O O Si O O Si O O O O Si Si O Si O O Si Si Si O Si O O O Si Si O O O O Si Si O O O O Si O O O O O Si O Si Si O Si O O O O Si O O O O O O O O Si O Si Si Si O O Si O O O O O Hf O O O O O O Hf Hf Hf Hf O Hf Hf O O O O O O O Hf O Hf O O O O O O Hf O Hf Hf O O Hf O Hf O O O O O Hf Hf Hf O O Hf O O O Hf O O O Hf Hf O O Hf O O O O Hf Hf O O Hg O Hg O O Hg Hg O", "tags": "10011100110111100111001010010100011010000001010000110001011001111111010121122121211112211111222221211221122211222122111111112222111221221211222211111111", "positions_angstrom": [[2.368, 4.952, 12.209], [4.109, 6.675, 7.623], [1.584, 4.051, 8.146], [8.017, 1.476, 11.245], [5.494, 4.651, 11.623], [2.183, 5.519, 10.687], [2.352, 7.379, 5.869], [8.678, 5.124, 7.763], [4.977, 0.72, 10.445], [8.679, 3.586, 9.835], [1.629, 8.667, 6.59], [8.588, 1.468, 15.544], [1.305, 6.305, 15.365], [1.147, 0.798, 10.721], [6.448, 10.414, 12.402], [1.655, 8.47, 8.216], [7.398, 9.168, 8.679], [2.235, 1.929, 15.795], [7.874, 10.386, 11.592], [4.136, 8.001, 13.233], [3.836, 0.393, 6.448], [2.869, 3.189, 7.678], [4.5, 7.328, 16.34], [0.127, 3.354, 7.982], [0.467, 6.142, 16.798], [7.943, 5.652, 6.399], [7.91, 9.407, 5.579], [0.75, 9.802, 10.136], [6.96, 10.434, 7.759], [1.315, 0.661, 12.297], [5.672, 6.67, 8.042], [6.789, 10.482, 6.138], [5.194, 10.15, 5.898], [2.455, 1.426, 9.994], [3.849, 10.469, 12.711], [5.534, 3.272, 6.804], [1.674, 8.474, 9.861], [0.074, 8.82, 6.102], [6.182, 8.06, 8.738], [6.534, 6.389, 6.711], [7.602, 4.289, 5.526], [2.514, 9.981, 6.196], [3.943, 3.288, 6.448], [4.553, 3.102, 9.616], [9.007, 8.393, 6.305], [3.142, 9.061, 12.457], [3.984, 0.674, 8.053], [2.973, 6.073, 6.617], [8.116, 2.613, 7.429], [3.692, 1.853, 5.694], [9.172, 3.525, 12.405], [1.554, 4.36, 9.746], [9.042, 3.619, 8.277], [3.614, 4.779, 5.794], [7.008, 1.477, 5.494], [9.114, 9.73, 12.367], [8.846, 6.849, 5.752], [10.028, 8.889, 14.972], [3.707, 1.244, 16.346], [8.65, 8.45, 7.903], [5.913, 5.393, 9.01], [3.985, 1.53, 9.466], [10.463, 1.875, 10.494], [9.137, 2.611, 11.038], [5.086, 0.782, 12.076], [4.938, 4.625, 10.069], [9.116, 2.842, 16.147], [3.695, 5.688, 10.111], [7.038, 2.917, 6.263], [7.726, 9.582, 10.179], [1.665, 5.462, 7.368], [2.978, 8.799, 10.842], [0.41, 5.864, 22.5], [9.696, 5.232, 16.44], [5.556, 2.433, 16.477], [8.05, 7.606, 20.491], [5.33, 0.61, 20.686], [9.282, 1.18, 14.134], [8.094, 2.354, 22.446], [4.14, 9.386, 18.793], [0.405, 2.364, 22.505], [5.147, 7.702, 18.216], [2.962, 4.235, 18.229], [5.659, 5.559, 15.894], [2.871, 7.515, 15.0], [0.403, 9.367, 22.506], [6.802, 4.105, 22.073], [8.41, 7.576, 18.384], [9.382, 9.39, 18.804], [4.007, 5.656, 14.464], [9.078, 5.759, 18.898], [6.96, 6.295, 14.417], [8.05, 4.103, 20.488], [8.094, 9.351, 22.452], [5.329, 4.11, 20.683], [1.552, 7.616, 22.077], [0.08, 0.612, 20.689], [3.202, 0.598, 18.335], [2.8, 7.621, 20.49], [3.874, 2.426, 18.886], [8.931, 0.269, 16.65], [8.05, 0.602, 20.493], [5.329, 7.613, 20.685], [6.817, 4.044, 17.014], [3.854, 3.891, 13.394], [0.078, 7.615, 20.69], [4.214, 2.361, 20.972], [6.801, 7.606, 22.076], [10.264, 7.588, 17.28], [6.804, 6.705, 17.38], [1.55, 0.615, 22.08], [8.099, 5.85, 22.446], [9.465, 2.36, 20.975], [6.211, 1.307, 17.92], [5.653, 2.358, 22.5], [2.846, 9.366, 22.451], [4.318, 4.172, 16.76], [5.665, 3.792, 14.591], [8.666, 3.98, 17.742], [0.378, 9.584, 16.876], [0.122, 10.317, 13.644], [1.354, 0.198, 18.152], [1.491, 5.551, 17.886], [7.888, 0.423, 18.444], [2.801, 4.113, 20.487], [2.851, 5.865, 22.441], [2.848, 2.368, 22.449], [9.467, 5.859, 20.974], [2.114, 8.744, 16.325], [1.87, 8.771, 13.449], [4.262, 5.954, 18.84], [9.463, 9.362, 20.978], [6.799, 0.605, 22.078], [6.841, 9.012, 18.411], [5.657, 5.859, 22.497], [4.218, 5.862, 20.969], [2.641, 2.841, 14.498], [0.079, 4.11, 20.689], [8.962, 2.256, 18.808], [1.875, 2.856, 17.081], [1.555, 4.113, 22.075], [4.213, 9.362, 20.976], [5.652, 9.358, 22.504], [2.8, 0.619, 20.494], [7.393, 3.48, 13.476], [1.356, 6.934, 10.406], [8.586, 7.503, 14.622], [1.168, 0.718, 15.412], [6.967, 1.564, 15.32], [10.453, 5.268, 13.58], [5.481, 6.575, 12.532], [4.886, 2.282, 12.608]]}, "structure_after_r2SCAN": {"cell_angstrom": [10.5, 10.5, 28.0], "elements": "O O Si O O Si O O O O Si Si O Si O O Si Si Si O Si O O O Si Si O O O O Si Si O O O O Si O O O O O Si O Si Si O Si O O O O Si O O O O O O O O Si O Si Si Si O O Si O O O O O Hf O O O O O O Hf Hf Hf Hf O Hf Hf O O O O O O O Hf O Hf O O O O O O Hf O Hf Hf O O Hf O Hf O O O O O Hf Hf Hf O O Hf O O O Hf O O O Hf Hf O O Hf O O O O Hf Hf O O Hg O Hg O O Hg Hg O", "tags": "10011100110111100111001010010100011010000001010000110001011001111111010121122121211112211111222221211221122211222122111111112222111221221211222211111111", "positions_angstrom": [[2.448, 4.803, 12.152], [4.109, 6.675, 7.623], [1.584, 4.051, 8.146], [8.092, 1.424, 11.265], [5.517, 4.521, 11.578], [2.21, 5.449, 10.677], [2.352, 7.379, 5.869], [8.678, 5.124, 7.763], [5.043, 0.634, 10.408], [8.721, 3.548, 9.854], [1.629, 8.667, 6.59], [8.532, 1.157, 15.342], [1.347, 6.015, 15.155], [1.214, 0.761, 10.733], [6.493, 10.355, 12.395], [1.655, 8.47, 8.216], [7.398, 9.168, 8.679], [2.208, 1.644, 15.643], [7.91, 10.335, 11.575], [4.192, 7.83, 13.162], [3.836, 0.393, 6.448], [2.869, 3.189, 7.678], [4.5, 7.051, 16.21], [0.127, 3.354, 7.982], [0.543, 5.844, 16.572], [7.943, 5.652, 6.399], [7.91, 9.407, 5.579], [0.848, 9.732, 10.22], [6.96, 10.434, 7.759], [1.331, 0.682, 12.318], [5.672, 6.67, 8.042], [6.789, 10.482, 6.138], [5.194, 10.15, 5.898], [2.53, 1.395, 10.045], [3.895, 10.306, 12.663], [5.534, 3.272, 6.804], [1.738, 8.405, 9.85], [0.074, 8.82, 6.102], [6.182, 8.06, 8.738], [6.534, 6.389, 6.711], [7.602, 4.289, 5.526], [2.514, 9.981, 6.196], [3.943, 3.288, 6.448], [4.606, 3.041, 9.571], [9.007, 8.393, 6.305], [3.228, 8.891, 12.369], [3.984, 0.674, 8.053], [2.973, 6.073, 6.617], [8.116, 2.613, 7.429], [3.692, 1.853, 5.694], [9.32, 3.419, 12.426], [1.544, 4.317, 9.745], [9.042, 3.619, 8.277], [3.614, 4.779, 5.794], [7.008, 1.477, 5.494], [9.135, 9.579, 12.282], [8.846, 6.849, 5.752], [10.026, 8.652, 14.814], [3.682, 0.995, 16.093], [8.65, 8.45, 7.903], [5.913, 5.393, 9.01], [4.04, 1.483, 9.469], [10.513, 1.798, 10.425], [9.223, 2.549, 11.026], [5.107, 0.658, 12.036], [4.959, 4.563, 10.031], [9.089, 2.546, 15.96], [3.706, 5.609, 10.07], [7.038, 2.917, 6.263], [7.74, 9.568, 10.164], [1.665, 5.462, 7.368], [3.106, 8.682, 10.748], [0.474, 5.512, 22.266], [9.817, 4.821, 16.221], [5.56, 2.144, 16.314], [8.114, 7.253, 20.258], [5.393, 0.258, 20.453], [9.347, 0.998, 13.978], [8.158, 2.002, 22.212], [4.183, 9.052, 18.57], [0.468, 2.012, 22.271], [5.18, 7.375, 18.067], [2.992, 3.936, 18.045], [5.663, 5.284, 15.785], [2.874, 7.254, 14.856], [0.466, 9.015, 22.273], [6.866, 3.753, 21.839], [8.444, 7.246, 18.175], [9.449, 9.063, 18.543], [4.052, 5.452, 14.335], [9.138, 5.419, 18.644], [6.989, 6.086, 14.331], [8.114, 3.751, 20.254], [8.158, 8.998, 22.218], [5.393, 3.758, 20.449], [1.616, 7.263, 21.844], [0.143, 0.26, 20.455], [3.248, 0.259, 18.129], [2.864, 7.269, 20.257], [3.928, 2.097, 18.616], [8.875, -0.034, 16.433], [8.114, 0.25, 20.259], [5.393, 7.261, 20.451], [6.818, 3.713, 16.916], [3.798, 3.739, 13.295], [0.141, 7.263, 20.457], [4.278, 2.009, 20.738], [6.864, 7.254, 21.842], [10.242, 7.232, 17.022], [6.834, 6.375, 17.226], [1.614, 0.263, 21.847], [8.163, 5.497, 22.212], [9.529, 2.007, 20.741], [6.19, 0.92, 17.69], [5.717, 2.006, 22.266], [2.909, 9.014, 22.217], [4.289, 3.85, 16.51], [5.709, 3.589, 14.456], [8.651, 3.654, 17.668], [0.36, 9.29, 16.744], [0.183, 10.07, 13.493], [1.388, -0.049, 17.933], [1.551, 5.282, 17.688], [7.861, 0.064, 18.235], [2.864, 3.761, 20.253], [2.914, 5.513, 22.208], [2.912, 2.016, 22.215], [9.531, 5.507, 20.74], [2.094, 8.448, 16.189], [1.901, 8.606, 13.283], [4.327, 5.575, 18.604], [9.527, 9.01, 20.744], [6.863, 0.253, 21.844], [6.891, 8.684, 18.238], [5.72, 5.507, 22.263], [4.281, 5.51, 20.735], [2.381, 2.676, 14.333], [0.143, 3.758, 20.455], [8.979, 1.903, 18.572], [1.813, 2.603, 16.891], [1.619, 3.76, 21.842], [4.277, 9.01, 20.742], [5.716, 9.006, 22.27], [2.864, 0.267, 20.26], [7.43, 3.397, 13.34], [1.403, 6.879, 10.414], [8.49, 7.392, 14.559], [1.141, 0.443, 15.267], [6.935, 1.296, 15.11], [10.626, 3.467, 14.507], [5.55, 6.441, 12.447], [4.801, 2.142, 12.558]]}, "run_times": ["melt and quench of 2 cells with the learned potential PET-MAD, 64 runs (152 atoms): 1,968 to 5,319 s each on 4 vCPUs (AMD EPYC, Intel Xeon).", "r²SCAN relaxation, 122 runs (152 atoms): 125 to 1,780 s each on 16 vCPUs (AMD EPYC, Intel Xeon).", "HSE06 single point, 4 runs (152 atoms): 335 to 426 s each on 16 vCPUs (AMD EPYC)."]}